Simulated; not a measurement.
{"formula": "CaZnGeO4", "space_group": "Cmcm", "property": "electric field gradients and quadrupole couplings", "method": {"name": "r²SCAN", "program": "dft", "known_error": "In our tests on 74 crystals, 83 quadrupole couplings of various elements lay typically 10% from the measured ones, and within 25% four times in five, though small ones can be far off."}, "notes": ["The gradients are for atoms at rest. Vzz is the tensor's principal value of largest size. A coupling is the size of eQVzz/h, for the isotope's tabulated quadrupole moment Q (Stone, IAEA, INDC(NDS)-0833, 2021). A site's number counts its element's sites in the structure's order.", "The remaining notes are on the crystal's structure and ground state.", "The gap in r²SCAN is typically 20 to 30% too narrow, by our tests."], "caution": "Some of these results are doubtful; see the notes after them.", "structure": {"cell": {"a": 6.075, "b": 9.252, "c": 6.37}, "sites": [["Ca", "4a", 0, 0, 0], ["Zn", "4c", 0, 0.3435, 0.25], ["Ge", "4c", 0, 0.6414, 0.25], ["O", "8f", 0, 0.2516, 0.5232], ["O", "8g", 0.2205, 0.5146, 0.25]], "relaxed_in": "r²SCAN", "starting_structure": "a calculated one from the Alexandria database"}, "values": {"sites": {"Ca": {"Vzz_1e21_V_per_m2": 2.37, "asymmetry": 0.78, "isotope": "43Ca", "quadrupole_coupling_size_MHz": 2.33, "highest_NQR_line_MHz": 0.468}, "Zn": {"Vzz_1e21_V_per_m2": -6.68, "asymmetry": 0.88, "Vzz_axis": "along c", "isotope": "67Zn", "quadrupole_coupling_size_MHz": 19.7, "highest_NQR_line_MHz": 5.32}, "Ge": {"Vzz_1e21_V_per_m2": 3.79, "asymmetry": 0.52, "isotope": "73Ge", "quadrupole_coupling_size_MHz": 17.9, "highest_NQR_line_MHz": 2.92}, "O1": {"Vzz_1e21_V_per_m2": 10.4, "asymmetry": 0.64, "isotope": "17O", "quadrupole_coupling_size_MHz": 6.46, "highest_NQR_line_MHz": 1.81}, "O2": {"Vzz_1e21_V_per_m2": 7.65, "asymmetry": 0.83, "isotope": "17O", "quadrupole_coupling_size_MHz": 4.74, "highest_NQR_line_MHz": 1.29}}}, "ground_state": {"method": "r²SCAN", "program": "dft", "energy_above_hull_meV_per_atom": 36, "magnetic_order": "none"}, "notes_on_the_results": {"notes": ["Where the asymmetry is near 1, Vzz's sign and axis say little."]}, "run_times": {"this_property": ["r²SCAN single point with electric field gradients (14 atoms, 192 k-points): 15 s on 4 vCPUs (AMD EPYC)."]}}